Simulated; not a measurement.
{"formula": "SrSnVO5", "space_group": "C2/c", "property": "band gap and magnetic moments under pressure", "method": {"name": "r²SCAN+U (U = 1 eV on V), from cells of slightly less and more volume with the shape and atoms relaxed, at 0 K", "program": "dft", "known_error": "In our tests of r²SCAN on nine mostly stiff crystals without moments, the gap's dE/d ln V was on average 1.0 eV from the measured one and its dE/dP 7 meV per GPa, though a soft crystal's error per GPa can be many times that, and those tests say nothing of a magnet's slopes."}, "notes": ["The slopes leave out spin–orbit coupling, which can change them.", "The remaining notes are on the crystal's structure and ground state.", "r²SCAN+U can choose the wrong magnetic order, or give one to a crystal that really has none.", "A U can give moments to a compound with one d electron that really has none, as it does the metal SrVO₃, and VO₂, whose ions really pair."], "caution": "Some of these results are doubtful; see the notes after them.", "values": {"gap_slope_with_pressure_meV_per_GPa": 8.9, "gap_slope_with_log_volume_eV": -0.94, "least_direct_gap_slope_with_log_volume_eV": -1.42, "log_moment_slope_with_log_volume": 0.1, "hydrostatic_bulk_modulus_GPa": 105}, "structure": {"cell": {"a": 6.817, "b": 9.485, "c": 7.347, "beta": 111.8}, "sites": [["Sr", "4e", 0, 0.332, 0.25], ["Sn", "4a", 0, 0, 0], ["V", "4e", 0, 0.6808, 0.25], ["O", "4e", 0, 0.0769, 0.25], ["O", "8f", 0.1003, 0.2029, 0.6107], ["O", "8f", 0.1787, 0.4372, 0.9215]], "relaxed_in": "r²SCAN+U (U = 1 eV on V)", "starting_structure": "a calculated one from the Alexandria database"}, "ground_state": {"method": "r²SCAN+U", "program": "dft", "energy_above_hull_meV_per_atom": 54, "band_gap_eV": 1.16, "band_gap_with_spin_orbit_eV": 1.15, "magnetic_order": "antiferromagnetic"}, "notes_on_the_results": {"notes": ["With 2% less and more volume (steps of 0.02 in ln V), and the shape and atoms relaxed, in the same magnetic order, the pressure changes by +2.19 and −2.01 GPa, which is a bulk modulus of 105 GPa. Each 1% of volume changes a by 0.56%, b by 0.14% and c by 0.44%, and the angles too.", "The r²SCAN+U gap changes by +18 meV when squeezed and by −20 meV when stretched, so dE/d ln V is −0.94 eV and dE/dP is 8.9 meV per GPa.", "The least direct gap changes by +27 meV when squeezed and by −29 meV when stretched, so its dE/d ln V is −1.42 eV and its dE/dP is 13.5 meV per GPa.", "The integral of the spin density's size, which is 0.14 μB per atom, changes by −0.20% when squeezed and by +0.19% when stretched, so d ln m/d ln V is 0.10.", "In this method a strain lowers the structure's energy, so it is mechanically unstable, and these results are for it with its symmetry kept.", "A slope of under 1 eV in the volume is within the method's error, so even its sign is unsure."]}, "run_times": {"this_property": ["r²SCAN+U relaxation in a fixed cell, 7 runs (16 atoms, 175 k-points, spin-polarised): from 50 s (3 steps) to 86 s (5 steps) on 16 vCPUs (AMD EPYC), summing to 7.7 min.", "r²SCAN+U single point with band energies, 3 runs (16 atoms, 175 k-points, spin-polarised): from 30 s to 33 s (both of those: bands at 61 k-points) on 16 vCPUs (AMD EPYC), summing to 95 s.", "Together these used 2.5 vCPU-hours."]}}